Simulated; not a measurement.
{"formula": "Mg4B6O12Se", "space_group": "I-43m", "property": "electronic permittivity and Born charges", "method": {"name": "HSE06 perturbation theory, with the ions held, on the structure from r²SCAN", "program": "dft", "known_error": "In our tests of HSE06 on 19 crystals without moments, the electronic permittivity was typically 2% from the measured one, and at worst 35% too low."}, "notes": ["The indices and the reflectance, at normal incidence, hold well below the gap and above the vibrations, and the polarisability is by Clausius and Mossotti's relation.", "Tensors have x along a and y in the plane of a and b, and a Born tensor is that of the atom at its site's listed position, with a row for each direction of the field.", "The structure's stability wasn't tested in HSE06.", "The remaining notes are on the crystal's structure and ground state.", "The gap in r²SCAN is typically 20 to 30% too narrow, by our tests."], "structure": {"cell": {"a": 7.729}, "sites": [["Mg", "8c", 0.1868, 0.1868, 0.1868], ["B", "12d", 0.25, 0.5, 0], ["O", "24g", 0.1461, 0.1461, 0.4339], ["Se", "2a", 0, 0, 0]], "relaxed_in": "r²SCAN", "starting_structure": "a guess, made by putting other elements into another crystal's structure, and relaxing or resizing it with learned potentials"}, "values": {"electronic_permittivity": 2.88, "refractive_index": 1.7, "principal_refractive_indices": [1.697, 1.697, 1.697], "birefringence": 0.0, "reflectance_below_the_gap": 0.067, "electronic_polarisability_Å3_per_formula_unit": 21.2, "electronic_permittivity_tensor": [[2.88, 0, 0], [0, 2.88, 0], [0, 0, 2.88]], "born_charges_e": [{"site": "Mg", "mean": 2.01, "tensor": [[2.01, 0.09, 0.09], [0.09, 2.01, 0.09], [0.09, 0.09, 2.01]]}, {"site": "B", "mean": 2.57, "tensor": [[2.55, 0, 0], [0, 2.58, 0.11], [0, -0.11, 2.58]]}, {"site": "O", "mean": -1.84, "tensor": [[-1.97, 0.69, 0.01], [0.69, -1.97, 0.01], [-0.03, -0.03, -1.57]]}, {"site": "Se", "mean": -1.36}]}, "ground_state": {"method": "r²SCAN", "program": "dft", "energy_above_hull_meV_per_atom": 0, "magnetic_order": "none"}, "run_times": {"this_property": ["HSE06 single point (23 atoms, 3×3×3 k-mesh): 13 s on 16 vCPUs (AMD EPYC).", "HSE06 DFPT permittivity and Born charges with their ground state (23 atoms, 3×3×3 k-mesh, further k-points of its own for the field's response): 54 s on 16 vCPUs (AMD EPYC).", "Together these used 18 vCPU-minutes."]}}